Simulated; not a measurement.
{"formula": "ZnGa4As4S", "space_group": "R3m", "property": "surface energy and band edges", "of": {"face": "(1 1 -2 0)", "termination": "ZnGa4As4S, with ZnGa4As4S at 1.99 Å beneath it as cut"}, "method": {"name": "r²SCAN on a slab, with HSE06 for the band edges that are marked so", "program": "dft", "known_error": "In our tests on ten faces, ionisation energies were on average 0.4 eV off in HSE06 and 0.8 in r²SCAN, and up to 1.1 and 1.7 too low (MgO), and seven faces' affinities 0.3 and 0.4 eV off on average, and up to 0.9 and 1.2; the surface energy is untested."}, "notes": ["The cut breaks 7.2 Ga–As (2.43 to 2.44 Å) and 1.8 Zn–S (2.44 Å) bonds per nm², for the two new faces together.", "The slab is bare and stoichiometric. A learned potential (PET-OMat) chose its cut and starting positions, from which r²SCAN relaxed it, with its middle held. A reconstruction may have been missed."], "values": {"surface_energy_J_per_m2": 0.67, "ionisation_energy_eV": 5.08, "electron_affinity_eV": 4.04, "ionisation_energy_hse06_eV": 5.25, "electron_affinity_hse06_eV": 3.82, "gap_at_face_eV": 1.04, "tensile_surface_stress_averaged_over_directions_N_per_m": 0.5, "outer_atoms_move_out_from_slab_middle_A": {"Zn": -0.59, "Ga": -0.42, "As": 0.28, "S": -0.15}}, "structure": {"cell": {"a": 3.977, "c": 48.6}, "sites": [["Zn", "3a", 0, 0, 0], ["Ga", "3a", 0, 0, 0.1994], ["Ga", "3a", 0, 0, 0.3978], ["Ga", "3a", 0, 0, 0.6003], ["Ga", "3a", 0, 0, 0.7985], ["As", "3a", 0, 0, 0.1486], ["As", "3a", 0, 0, 0.5496], ["As", "3a", 0, 0, 0.7477], ["As", "3a", 0, 0, 0.9505], ["S", "3a", 0, 0, 0.3501]], "relaxed_in": "r²SCAN", "starting_structure": "a calculated one, made by putting other elements into a structure from the Materials Project or the Crystallography Open Database and relaxing it with the learned potential PET-OMat", "slab": {"atoms": 90, "thickness_A": 17.9, "surface_cell": {"a": 6.89, "b": 16.36, "gamma": 81.9}}}, "ground_state": {"method": "r²SCAN", "program": "dft", "energy_above_hull_meV_per_atom": 22, "magnetic_order": "none"}, "notes_on_the_results": {"notes": ["The remaining notes are on the crystal's structure and ground state.", "At its size, the gap in r²SCAN is typically 20 to 40% too narrow, by our tests, and can be under half the real one."]}, "run_times": {"this_property": ["The learned potential PET-OMat, first guess at the structure, which DFT may not use (10 atoms): 9 s on 4 vCPUs (Intel Xeon).", "The learned potential PET-OMat, screening and relaxations of candidate slabs, 4 runs (at most 128 atoms): from 31 s (1 face) to 3.1 min (14 faces) on 16 vCPUs, summing to 7.0 min.", "r²SCAN relaxation in a fixed cell, 4 runs (cell with vacuum): from 43 s (60 atoms, 3 k-points, 5 steps) to 2.8 min (90 atoms, 6 k-points, 5 steps) on 16 vCPUs (AMD EPYC), summing to 6.5 min.", "r²SCAN single point, 14 runs: from 34 s (60 atoms, 5 k-points, cell with vacuum) to 8.0 min (100 atoms, 28 k-points, cell with vacuum) on 16 vCPUs (AMD EPYC), summing to 42 min.", "r²SCAN single point, 6 runs: from 23 s (10 atoms, 78 k-points) to 74 s (60 atoms, 2 k-points, cell with vacuum) on 4 vCPUs (AMD EPYC), summing to 4.6 min.", "r²SCAN single point with band energies, 2 runs (90 atoms, cell with vacuum): 3.9 min (8 k-points, bands at 15 k-points) and 4.0 min (6 k-points, bands at 17 k-points) on 16 vCPUs (AMD EPYC).", "r²SCAN single point with band energies, 2 runs (10 atoms, bands at 1 k-point): 15 s (49 k-points) and 20 s (100 k-points) on 4 vCPUs (AMD EPYC).", "HSE06 single point with band energies (10 atoms, 100 k-points, bands at 2 k-points): 63 s on 16 vCPUs (AMD EPYC).", "HSE06 single point (60 atoms, 2 k-points, cell with vacuum): 20 min on 16 vCPUs (AMD EPYC).", "HSE06 single point (60 atoms, 5 k-points, cell with vacuum): 31 min on 32 vCPUs (AMD EPYC).", "Together these used 39 vCPU-hours.", "These runs were for 5 cuts of its faces together."]}}